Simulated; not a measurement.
{"formula": "Zr2Ni3CuAl2", "space_group": "P3m1", "property": "electric field gradients and quadrupole couplings", "method": {"name": "r²SCAN", "program": "our DFT code", "known_error": "In our tests on 74 crystals, 83 quadrupole couplings of various elements lay typically 10% from the measured ones, and within 25% four times in five, though small ones can be far off."}, "notes": ["The gradients are for atoms at rest. Vzz is the tensor's principal value of largest size. A coupling is the size of eQVzz/h, for the isotope's tabulated quadrupole moment Q (Stone, IAEA, INDC(NDS)-0833, 2021). A site's number counts its element's sites in the structure's order."], "caution": "Some of these results are doubtful; see the notes after them.", "structure": {"cell": {"a": 4.11, "c": 8.026}, "sites": [["Zr", "1a", 0, 0, 0], ["Zr", "1b", "1/3", "2/3", 0.4875], ["Ni", "1a", 0, 0, 0.326], ["Ni", "1a", 0, 0, 0.6638], ["Ni", "1b", "1/3", "2/3", 0.156], ["Cu", "1b", "1/3", "2/3", 0.8265], ["Al", "1c", "2/3", "1/3", 0.244], ["Al", "1c", "2/3", "1/3", 0.7288]], "relaxed_in": "r²SCAN", "starting_structure": "a calculated one from the Open Quantum Materials Database"}, "values": {"sites": {"Zr1": {"Vzz_1e21_V_per_m2": -7.26, "asymmetry": 0.0, "isotope": "91Zr", "quadrupole_coupling_size_MHz": 30.9, "highest_NQR_line_MHz": 9.27}, "Zr2": {"Vzz_1e21_V_per_m2": -5.94, "asymmetry": 0.0, "isotope": "91Zr", "quadrupole_coupling_size_MHz": 25.3, "highest_NQR_line_MHz": 7.58}, "Ni1": {"Vzz_1e21_V_per_m2": -0.88, "asymmetry": 0.0, "isotope": "61Ni", "quadrupole_coupling_size_MHz": 3.44, "highest_NQR_line_MHz": 1.72}, "Ni2": {"Vzz_1e21_V_per_m2": 0.09, "asymmetry": 0.0, "isotope": "61Ni", "quadrupole_coupling_size_MHz": 0.346, "highest_NQR_line_MHz": 0.173}, "Ni3": {"Vzz_1e21_V_per_m2": -1.55, "asymmetry": 0.0, "isotope": "61Ni", "quadrupole_coupling_size_MHz": 6.06, "highest_NQR_line_MHz": 3.03}, "Cu": {"Vzz_1e21_V_per_m2": -1.57, "asymmetry": 0.0, "Vzz_axis": "along c (along its bonds to Ni and Zr)", "isotope": "63Cu", "quadrupole_coupling_size_MHz": 8.37, "highest_NQR_line_MHz": 4.19}, "Al1": {"Vzz_1e21_V_per_m2": 4.01, "asymmetry": 0.0, "isotope": "27Al", "quadrupole_coupling_size_MHz": 14.2, "highest_NQR_line_MHz": 4.26}, "Al2": {"Vzz_1e21_V_per_m2": 4.38, "asymmetry": 0.0, "isotope": "27Al", "quadrupole_coupling_size_MHz": 15.5, "highest_NQR_line_MHz": 4.66}}}, "ground_state": {"method": "r²SCAN", "program": "our DFT code", "energy_above_hull_meV_per_atom": 0, "magnetic_order": "none"}, "notes_on_the_results": {"notes": ["By Löwdin's projections, Cu's d orbitals hold 9.65 electrons, and dxy + dx²−y² − (dxz + dyz)/2 − dz² is 0.00, with z along the axis of Vzz. These counts move charge from anions to cations, so they compare only between sites with like neighbours, and to about 0.03 electron. A positive imbalance makes Vzz more positive, but uneven p orbitals, which aren't counted, often outweigh it.", "The gradient at Ni1, Ni2 and Ni3 is less sure than the known error says. In our repeats of gradients over 0.3 × 10²¹ V/m² that passed our other checks, our DFT code's and VASP's sizes differed by over a quarter at 17 of 48 sites of Ni and 12 of 44 of Ir, against 4% of all others.", "At Zr1, Zr2, Ni1, Ni2, Ni3, Al1 and Al2, a coarser mesh of k-points may change the gradient by up to a quarter, or by 0.04 × 10²¹ V/m² where it is small."]}, "run_times": {"this_property": ["Our DFT code, r²SCAN single point with electric field gradients, 2 runs (8 atoms): 22 s (1,944 k-points) and 51 s (4,000 k-points) on 16 vCPUs (AMD EPYC).", "Our DFT code, r²SCAN single point (8 atoms, 882 k-points): 53 s on 4 vCPUs (AMD EPYC).", "Together these used 23 vCPU-minutes."]}}